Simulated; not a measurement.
{"formula": "Nb5Te4", "space_group": "I4/m", "property": "vacancy", "of": {"defect": "Te vacancy", "charge": 0}, "method": {"name": "r²SCAN supercell, relaxed in a fixed cell", "program": "dft", "known_error": "In 25 pure metals the vacancy's energy was 0.3 eV from the measured one on average and up to 1.1 eV off; no alloy or metallic compound was checked, and of magnetic compounds only two oxides, whose O vacancies were 0.3 and 0.9 eV too high."}, "notes": ["It is in a supercell of 54 atoms that repeats every 10.4 Å.", "In the compound the chemical potential of Te is at most its element's, and wherever it is lower, the vacancy costs less by as much.", "The values leave out spin–orbit coupling.", "The remaining notes are on the crystal's structure and ground state.", "A real form can lie above another if it is made at high pressure or temperature. DFT can also misrank two forms, as r²SCAN puts rutile above anatase, and hcp Co above bcc."], "structure": {"cell": {"a": 10.377, "c": 3.709}, "sites": [["Nb", "2a", 0, 0, 0], ["Nb", "8h", 0.3131, 0.382, 0], ["Te", "8h", 0.0624, 0.2844, 0]], "relaxed_in": "r²SCAN", "starting_structure": "a measured one from the Crystallography Open Database"}, "values": {"formation_energy_with_its_atom_put_in_its_element_eV": 2.73, "the_same_with_no_atom_moved_eV": 3.44, "element_as": "trigonal Te (space group P3_121)", "change_of_net_moment_muB": 0.0}, "ground_state": {"method": "r²SCAN", "program": "dft", "energy_above_hull_meV_per_atom": 17, "magnetic_order": "none"}, "notes_on_the_results": {"notes": ["Relaxing moves the nearest atoms: 6 Nb by between 0.31 Å inwards and 0.08 Å outwards. The distances that shorten by 0.4 Å or more, to under 3.6 Å, are 2 Nb–Nb from 3.24 to 2.81 Å and 2 Nb–Nb from 3.71 to 3.18 Å.", "Relaxed again without the vacancy, the supercell stays 0.12 eV above the undistorted crystal, so the vacancy is set against the undistorted one, with only 0.05 eV taken off for that. A learned potential (PET-OMat) gave DFT its first guess, and found no other low minimum by pushing the atoms around this vacancy. From the undistorted crystal, DFT reached the same energy.", "The remaining notes are on the crystal's structure and ground state.", "The crystal lies 17 meV per atom above another structure of this formula, one from the Materials Project in space group I4/m too, with much the same sites but 8% larger in volume."]}, "run_times": {"this_property": ["The learned potential PET-OMat, relaxations of a supercell with a vacancy (53 atoms, 1 defect position): 38 s on 16 vCPUs (AMD EPYC).", "r²SCAN relaxation in a fixed cell, 3 runs (3×3×3 k-mesh): from 98 s (54 atoms, 6 steps) to 2.6 min (53 atoms, 10 steps) on 16 vCPUs (AMD EPYC), summing to 6.3 min.", "r²SCAN single point, 8 runs: from 9 s (9 atoms, 768 k-points) to 2.7 min (53 atoms, 128 k-points) on 16 vCPUs (AMD EPYC), summing to 15 min.", "r²SCAN single point (9 atoms, 162 k-points): 10 s on 4 vCPUs (AMD EPYC).", "Together these used 5.8 vCPU-hours.", "Its runs, timed or not, include those on the perfect crystal, but not any shared ones behind its element's energy."]}}